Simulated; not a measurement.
{"formula": "Cs2PdI2Br2", "space_group": "Pmm2", "property": "band gap", "method": {"name": "HSE06, without phonons or spin–orbit coupling, but for the values that name the coupling", "program": "dft", "known_error": "In our tests on nine compounds of Pd, Pt or Ir without moments, none an oxide, fluoride or chloride, HSE06 missed the measured gap by 0.3 eV on average, either way."}, "notes": ["The change that spin–orbit coupling makes to the gap is from HSE06 made self-consistent with it.", "Coordinates of k are in the reciprocal axes of the conventional cell."], "structure": {"cell": {"a": 4.92, "b": 7.968, "c": 7.965}, "sites": [["Cs", "1a", 0, 0, 0], ["Cs", "1b", 0, 0.5, 0.4408], ["Pd", "1c", 0.5, 0, 0.4731], ["I", "2h", 0.5, 0.2324, 0.7043], ["Br", "2h", 0.5, 0.2209, 0.251]], "relaxed_in": "r²SCAN+rVV10", "starting_structure": "a calculated one from the Open Quantum Materials Database"}, "values": {"band_gap_eV": 2.1, "gap_type": "indirect", "valence_top_at": "zone-boundary point k = (0.5, 0, 0)", "conduction_bottom_at": "zone-boundary point k = (0, 0.5, 0.5)", "least_direct_gap_eV": 2.4, "least_direct_gap_at": "zone-boundary point k = (0, 0.5, 0.5)", "band_gap_with_spin_orbit_eV": 1.98, "least_direct_gap_with_spin_orbit_eV": 2.24}, "ground_state": {"method": "r²SCAN+rVV10", "program": "dft", "energy_above_hull_meV_per_atom": 54, "band_gap_eV": 1.37, "band_gap_with_spin_orbit_eV": 1.24, "magnetic_order": "none"}, "run_times": {"this_property": ["HSE06 single point with band energies (7 atoms, 54 k-points, bands at 7 k-points): 15 s on 16 vCPUs (AMD EPYC).", "HSE06 single point (7 atoms, 16 k-points): 25 s on 16 vCPUs (Intel Xeon).", "HSE06+SOC single point (7 atoms, 16 k-points): 71 s on 16 vCPUs (Intel Xeon).", "Together these used 30 vCPU-minutes."]}}